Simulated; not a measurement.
{"formula": "NaVI4", "space_group": "P-1", "property": "refractive index and optical absorption", "method": {"name": "r²SCAN+U+rVV10 by independent particles, moved to HSE06's gap, without excitons, local fields, phonons or spin–orbit coupling", "program": "dft", "known_error": "In our test on PbTe, whose gap spin–orbit coupling nearly closes, this method falsely made it a solar cell of 28% efficiency."}, "notes": ["In a magnet one shift for all transitions is crude, and those within an ion's own shell, which colour many such crystals, are missing. Local fields would lower the index and the absorption most for light polarised perpendicular to its layers. In our tests on four layered semiconductors, that index less the one within the layers was 0.2 to 0.6 too high, so a large birefringence may be half the real one, and a small one many times too small or of the wrong sign. If p, d or f levels of I form a band edge, spin–orbit coupling mixes them, which can brighten a weak or forbidden transition, though not one that parity forbids, and can shrink the spread between polarisations.", "HSE06 can hold up moments and open a false gap in a compound that is really a metal, as many with one d electron or a mixed valence are.", "The onsets share the error of HSE06's gap. In our tests on 44 magnetic insulators of 3d metals, HSE06 missed the measured gap, mostly an edge of absorption, by 0.7 eV on average, and was usually too wide.", "Coordinates of k are in the reciprocal axes of the conventional cell.", "The remaining notes are on the crystal's structure and ground state.", "In our tests on five chlorides and bromides, the gap in r²SCAN with a U was up to 1.5 eV too narrow.", "With spin–orbit coupling a gap in r²SCAN+U+rVV10 is usually too narrow, so it needn't be nearer the real one than the gap without.", "r²SCAN+U+rVV10 can choose the wrong magnetic order, or give one to a crystal that really has none.", "With a U, an order of the d orbitals can distort a crystal far more than it really does."], "caution": "Some of these results are doubtful; see the notes after them.", "structure": {"cell": {"a": 4.103, "b": 6.697, "c": 7.598, "alpha": 87.46, "beta": 89.98, "gamma": 89.01}, "sites": [["Na", "1a", 0, 0, 0], ["V", "1f", 0.5, 0, 0.5], ["I", "2i", 0.0007, 0.2358, 0.6395], ["I", "2i", 0.4921, 0.2539, 0.2031]], "relaxed_in": "r²SCAN+U+rVV10 (U = 1 eV on V)", "starting_structure": "a calculated one from the Alexandria database"}, "values": {"refractive_index_at_long_wavelengths": 2.29, "electronic_permittivity": 5.24, "refractive_index_at_589_nm": 2.16, "refractive_index_at_589_nm_by_polarisation": {"at 24° from a": 1.98, "at 33° from b": 2.15, "at 28° from c": 2.35}, "birefringence_at_long_wavelengths": 0.263, "birefringence_at_589_nm": 0.37, "abbe_number": null, "onset_of_direct_absorption_at_1_per_μm_eV": 1.63, "onset_above_band_gap_eV": 0.25, "onset_of_direct_absorption_at_10_per_μm_eV": 1.74, "direct_absorption_at_589_nm_per_μm": 8.6, "efficiency_of_an_ideal_solar_cell_0.5_μm_thick_by_direct_absorption_percent": 24.1}, "ground_state": {"method": "r²SCAN+U+rVV10", "program": "dft", "energy_above_hull_meV_per_atom": 40, "magnetic_order": "ferromagnetic", "kind_of_order_is_decided_in_this_method": false}, "notes_on_the_results": {"notes": ["Spin–orbit coupling takes much of r²SCAN+U+rVV10's gap, so this spectrum, which lacks it, may be far from the real one.", "Every transition is moved up by 0.78 eV, which makes the least direct gap 1.63 eV, as in HSE06. The band gap in HSE06 is 1.38 eV, and without phonons nothing is absorbed between the two.", "The transition across r²SCAN+U+rVV10's least direct gap, at the zone-boundary point k = (0, 0, 0.5), is weak: its Kane energy 2|p|²/m is 0.18 eV, as a mean over polarisations. The first transition at that point whose mean Kane energy is 1 eV or more lies 2.58 eV higher.", "Some polarisation reaches 1 per μm at 1.63 eV, and at 1.79 eV all of them do, a spread of 0.16 eV. The first polarisation lies at 46° from c and the last at 47° from c, 86° apart.", "Up to 9 eV, the mean ε₂, smoothed by 0.1 eV, has peaks of 3.1 at 1.9 eV, 2.9 at 3.5 eV and 3.7 at 4.9 eV.", "Light of 589 nm lies above the direct gap, so the index there is the real part of a complex one, which we haven't tested and which can change fast with the wavelength. The mean index doesn't rise from 656 nm to 486, where it is 2.45 and 2.35, so it has no Abbe number.", "Sunlight (AM1.5G) offers 33.7 mA/cm² above the band gap of 1.38 eV, of which a film 500 nm thick on a mirror, with no reflection at its front, absorbs 24.4 by direct transitions. With only the radiative loss of a perfect absorber with that gap, a film's efficiency would be 24.1%.", "Spin–orbit coupling, which is left out, narrows the band gap by an estimated 0.27 eV, and may move the onsets by as much. The absorption at 589 nm could then be much stronger.", "The remaining notes are on the crystal's structure and ground state.", "The crystal's relaxation began in space group P2/m with 6 atoms in the primitive cell, and didn't keep that symmetry.", "The magnetic order is undecided, since the lowest states are too close to rank with confidence."]}, "run_times": {"this_property": ["HSE06 single point with band energies (6 atoms, 40 k-points, bands at 5 k-points, spin-polarised): 42 s on 16 vCPUs (Intel Xeon).", "r²SCAN+U+rVV10 single point with independent-particle optics (6 atoms, 192 k-points, 96-point k-mesh for the optics, 88 bands, k·p interpolation between the k-points, spin-polarised): 46 s on 16 vCPUs (Intel Xeon).", "r²SCAN+U+rVV10 single point with independent-particle optics (6 atoms, 192 k-points, 1 k-point for the optics, 16 empty bands, spin-polarised): 62 s on 16 vCPUs (Intel Xeon).", "Together these used 40 vCPU-minutes."]}}